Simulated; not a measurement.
{"formula": "BeO", "space_group": "P6_3mc", "property": "relaxed structure and ground state", "method": {"name": "B3LYP", "program": "dft", "in_general": "The crystal is relaxed with density functional theory in a plane-wave PAW code, using B3LYP, a hybrid functional that was fitted to molecules, with a fifth of exact exchange, with spin. DFT starts from a learned potential's guess (PET-MAD or PET-OMat) where that lies near the starting structure, and from the starting structure too where the guess goes far. A few collinear magnetic orders are tried wherever a moment survives, and the relaxation keeps the starting symmetry unless such an order lowers it. All this is at 0 K, for perfectly ordered crystals, without zero-point energy, spin–orbit coupling, a Hubbard U or long-range dispersion forces. Here r²SCAN relaxes each crystal first and searches its magnetic orders. B3LYP then relaxes it again on a coarser k-mesh, and its energy is corrected to the usual mesh by the change that r²SCAN shows between the two. In HSE06, where we tested it, that leaves an error of about 2 meV per atom in an insulator, and up to 20 in a metal. Where both functionals give a crystal no moments and a gap of over 0.15 eV, and r²SCAN shows that the coarser mesh displaces its structure, that is corrected in the same way."}, "structure": {"cell": {"a": 2.699, "c": 4.384}, "sites": [["Be", "2b", "1/3", "2/3", 0], ["O", "2b", "1/3", "2/3", 0.3777]], "relaxed_in": "B3LYP", "starting_structure": "a measured one from the Crystallography Open Database", "before_relaxation": {"space_group": "P6_3mc", "cell": {"a": 2.698, "c": 4.38}, "sites": [["Be", "2b", "1/3", "2/3", 0], ["O", "2b", "1/3", "2/3", 0.378]]}}, "values": {"volume_Å3_per_atom": 6.91, "density_g_per_cm3": 3.0, "formation_energy_eV_per_atom": -3.09, "band_gap_eV": 10.06, "least_direct_gap_eV": 10.06, "magnetic_order": "none"}, "measured": ["Measured at an unlisted temperature: a = 2.698 Å and c = 4.380 Å (Wyckoff, Crystal Structures, volume 1, 1963; COD 9008861). The relaxed volume is 0.2% larger. In the measured cell, the relaxed fractional coordinates put every atom within 0.01 Å of its measured place."], "notes_on_the_results": {"notes": ["Relaxed BeO: space group P6_3mc, 4 atoms in the primitive cell, 6.91 Å³ per atom, 3.00 g/cm³", "Neighbours: Be has 4 O (3 at 1.65 and 1 at 1.66 Å) [BeO₄ tetrahedron]. O has 4 Be (3 at 1.65 and 1 at 1.66 Å). The shortest Be–Be distance is 2.69 Å.", "Formation energy: −3.090 eV per atom, from hcp Be (space group P6_3/mmc) and O₂ molecules.", "Magnetism: no moments.", "r²SCAN had relaxed the crystal to 6.85 Å³ per atom.", "Band gap (B3LYP): 10.06 eV, direct, at Γ. On this structure r²SCAN's gap is 8.45 eV, and direct."]}, "run_times": {"this_calculation": ["r²SCAN single point, 4 runs (4 atoms): from 1 s (144 k-points) to 5 s (486 k-points, spin-polarised) on 4 vCPUs (Intel Xeon), summing to 11 s.", "r²SCAN relaxation (4 atoms, 486 k-points, 5 steps): 2 s on 4 vCPUs (AMD EPYC 9R45).", "B3LYP relaxation (4 atoms, 144 k-points, 4 steps): 60 s on 16 vCPUs (Intel Xeon).", "r²SCAN single point with band energies, 2 runs (4 atoms, 486 k-points): 1 s (bands at 3 k-points) and 2 s (bands at 174 k-points) on 4 vCPUs.", "B3LYP single point (4 atoms, 245 k-points): 2 s on 16 vCPUs (Intel Xeon).", "Together these used 18 vCPU-minutes."]}}